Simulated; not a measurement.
{"formula": "CaIrO3", "space_group": "Cmcm", "property": "dilute substitutional solute", "of": {"solute": "Co"}, "method": {"name": "r²SCAN supercell, relaxed in a fixed cell and corrected for its strain", "program": "dft", "known_error": "In pure non-magnetic metals, plain r²SCAN missed 22 measured heats of solution by 0.13 eV on average and up to 0.5, 32 changes of volume by 0.6 Å³ and up to 3.8, with transition metals' the worst, and 18 bindings with a vacancy by 0.07 eV and up to 0.2, and all three heats at saturation were 0.3 to 0.7 eV too high; no compound was checked; no magnet was checked in this functional."}, "notes": ["One atom of Co took the place of one of Ir or Ca or O in an antiferromagnetic supercell of 100 atoms that repeats every 9.3 Å, and the atoms were relaxed in the fixed cell. Each of seven unlike sites was calculated.", "An element's sites are numbered in the order in which the structure lists them.", "The values leave out spin–orbit coupling.", "The remaining notes are on the crystal's structure and ground state.", "Without a U, r²SCAN can turn an insulating oxide or halide with moments into a metal.", "The magnetic orders were compared without spin–orbit coupling, which is strong on Ir, and can change which is lowest.", "r²SCAN can give a metal moments that are too large, or that the real one lacks, and can choose the wrong order."], "caution": "Some of these results are doubtful; see the notes after them.", "values": {"replaces": "Ir", "heat_of_solution_from_its_element_eV": -0.86, "chemical_potential_of_the_replaced_atom_for_that_heat_from_its_element_eV": -0.12, "heat_of_solution_at_saturation_eV": 0.5, "change_of_volume_Å3_per_solute_atom": -6.0}, "structure": {"cell": {"a": 3.17, "b": 9.778, "c": 7.288}, "sites": [["Ca", "4c", 0, 0.2483, 0.25], ["Ir", "4a", 0, 0, 0], ["O", "4c", 0, 0.9217, 0.25], ["O", "8f", 0, 0.3745, 0.5506]], "relaxed_in": "r²SCAN", "starting_structure": "a measured one from the Crystallography Open Database"}, "ground_state": {"method": "r²SCAN", "program": "dft", "energy_above_hull_meV_per_atom": 0, "magnetic_order": "antiferromagnetic", "kind_of_order_is_decided_in_this_method": false}, "notes_on_the_results": {"notes": ["Those differ slightly, which adds to the error of any difference between the runs, and can by itself fail a check.", "Its heat of solution on Ir is −0.86 eV, counted from ferromagnetic fcc Co (space group Fm-3m, lower in r²SCAN than its usual form), so dissolving it gives off heat. That is for the growth of the host that favours the solute most, with a chemical potential, counted from the element at 0 K, of −0.12 eV for Ir, in equilibrium with solid IrO₂ from the Materials Project and solid Ca₅Ir₃O₁₂ from OQMD. The heat would be 0.29 eV on Ca, 0.32 eV on Ca, 3.39 eV on O1, 3.44 eV on O1, 4.35 eV on O2 and 4.44 eV on O2, in the growth that favours each. So those differences needn't be site preferences. The Co prefers the site of Ir to that of Ca by 1.15 eV where the host is grown poorest in Ir or Ca or O. At saturation the heat on Ir is 0.50 eV, with chemical potentials, counted from the elements at 0 K, of −1.37 eV for Co and −0.12 eV for Ir, in equilibrium with solid IrO₂ from the Materials Project, solid Ca₅Ir₃O₁₂ from OQMD and solid Co₃O₄ from the Materials Project. That heat depends on how stable solid Ca₅Ir₃O₁₂ really is, for which only a predicted structure was used. The higher the heat at saturation, the less dissolves. r²SCAN puts the magnetic metal Co too low in energy beside many of its compounds, so a heat that is counted from it may be some tenths of an eV too high, above all where the solute loses its moment.", "With the Co on Ir, relaxing moves the nearest atoms: 6 O by 0.06 Å inwards. The Co stays on the site, and as nearest neighbours has 6 O at 1.92 to 1.97 Å. By the cell's stress and the host's bulk modulus, each atom of Co would shrink the crystal by 6.0 Å³, or 53% of a mean atom's volume. For the fixed cell's strain, 0.01 eV has been taken off its energy there. The Co itself has next to no moment. The cell has a net moment of 0.66 μB.", "On Ca the Co would change the volume by −3.0 Å³, has a moment of 2.45 μB, and has 8 O at 2.00 to 2.65 Å. On Ca it would change the volume by −2.8 Å³, ends 0.53 Å off the site, has a moment of 2.47 μB, and has 5 O at 2.01 to 2.29 Å. On O1 it would change the volume by +8.6 Å³, ends 1.52 Å off the site, has a moment of 2.25 μB, and has 3 O at 1.96 to 1.99 Å and 2 Ir at 2.32 Å. On O1 it would change the volume by +8.4 Å³, ends 1.53 Å off the site, has a moment of 2.25 μB, and has 3 O at 1.96 to 1.99 Å and 2 Ir at 2.33 Å.", "No site between the atoms was calculated. Each cell was relaxed again after the Co had been pushed 0.3 Å off its place, so that no symmetry could hold it. That lowered the cell's energy by 2.71 eV for the lone Co on O1 and 2.51 eV for the lone Co on O1, and the results above are for those forms. A lower form may still have been missed. Zero-point motion and the entropy of vibrations are left out.", "The remaining notes are on the crystal's structure and ground state.", "Learned potentials relaxed some other structures of this formula and put them higher, and DFT didn't calculate them, so one may still be lower.", "The magnetic order is undecided, since the lowest states are too close to rank with confidence.", "Spin–orbit coupling takes the ground state's density of states at the Fermi level from 0.24 to 0.34 per eV per atom."]}, "run_times": {"this_property": ["Choice of a supercell: 2 s on 16 vCPUs (AMD EPYC).", "r²SCAN single point (20 atoms, 720 k-points, spin-polarised): 2.5 min on 16 vCPUs (AMD EPYC).", "r²SCAN single point, 27 runs (spin-polarised): from 84 s (100 atoms, 18 k-points) to 15 min (100 atoms, 144 k-points) on 16 vCPUs, summing to 2.1 h.", "r²SCAN single point, 2 runs (100 atoms, 144 k-points, spin-polarised): 8.1 to 8.2 min each on 32 vCPUs (AMD EPYC).", "r²SCAN relaxation in a fixed cell, 26 runs (100 atoms, 18 k-points, spin-polarised): from 98 s (4 steps) to 10 min (17 steps) on 16 vCPUs (AMD EPYC), summing to 1.8 h.", "r²SCAN relaxation in a fixed cell (100 atoms, 18 k-points, spin-polarised, 10 steps): 86 min on 16 vCPUs (AMD EPYC).", "Together these used 94 vCPU-hours.", "Its runs, timed or not, include those on the perfect crystal, but not any shared ones behind its elements' energies and its competing phases."]}}